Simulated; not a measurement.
{"formula": "Cu2GaSnTe4", "space_group": "I-42m", "property": "plasma frequency and Fermi velocity", "method": {"name": "r²SCAN+rVV10", "program": "The DFT code and BoltzTraP2 26.3.1", "known_error": "In our tests on 28 metals, its plasma frequencies missed the measured ones by 13% in the median and were mostly too high, most of all in the magnets Fe and FeSn, at 1.7 and 2.6 times the measured."}, "notes": ["BoltzTraP2 interpolated the bands from 288 irreducible k-points. The sums over the Fermi surface are at 300 K, without spin–orbit coupling. The plasma frequency is Drude's, unscreened. All electrons are taken to have one mean free path λ, which isn't calculated. Correlations that make electrons heavier are left out."], "values": {"plasma_frequency_eV": 2.34, "rms_fermi_velocity_1e5_m_per_s": 4.34, "resistivity_times_mean_free_path_1e-16_ohm_m2": 40.5, "lowest_plasma_frequency_eV": 0.95, "highest_plasma_frequency_eV": 2.78, "resistivity_times_mean_free_path_along_best_axis_1e-16_ohm_m2": 29.2, "resistivity_times_mean_free_path_along_worst_axis_1e-16_ohm_m2": 184}, "structure": {"cell": {"a": 6.212, "c": 12.099}, "sites": [["Cu", "4d", 0, 0.5, 0.25], ["Ga", "2a", 0, 0, 0], ["Sn", "2b", 0, 0, 0.5], ["Te", "8i", 0.228, 0.228, 0.1409]], "relaxed_in": "r²SCAN+rVV10", "starting_structure": "a calculated one from the Alexandria database"}, "ground_state": {"method": "r²SCAN+rVV10", "program": "dft", "energy_above_hull_meV_per_atom": 75, "magnetic_order": "none"}, "notes_on_the_results": {"notes": ["The plasma frequency is 2.78 eV in the ab plane and 0.95 along c, with a root mean square of 2.34. On their own k-mesh, these sums have 0.32 states per eV and atom at the Fermi level.", "The resistivity times λ is 29.2 × 10⁻¹⁶ Ω m² in the ab plane and 184 along c, with a harmonic mean of 40.5."]}, "run_times": {"this_property": ["r²SCAN+rVV10 single point with band energies (8 atoms, 200 k-points, bands at 46 k-points): 22 s on 4 vCPUs (AMD EPYC).", "r²SCAN+rVV10 single point with band energies, 4 runs (8 atoms, 200 k-points): from 17 s (bands at 100 k-points) to 38 s (bands at 320 k-points) on 16 vCPUs, summing to 2.0 min.", "BoltzTraP2, band interpolation and Boltzmann transport, 3 runs (8 atoms, 3 bands): from 2 s (46 irreducible k-points) to 3 s (288 irreducible k-points) on 4 vCPUs (AMD EPYC), summing to 8 s.", "Together these used 33 vCPU-minutes."]}}